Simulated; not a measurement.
{"formula": "C4H5N3BrCl", "space_group": "P-1", "property": "band gap", "method": {"name": "HSE06, without phonons or spin–orbit coupling, but for the values that name the coupling", "program": "dft", "known_error": ""}, "notes": ["Coordinates of k are in the reciprocal axes of the conventional cell."], "values": {"band_gap_eV": 3.36, "gap_type": "indirect, but nearly direct", "valence_top_at": "zone-boundary point k = (0, 0.5, 0)", "conduction_bottom_at": "zone-boundary point k = (0, 0.5, −0.5)", "least_direct_gap_eV": 3.38, "least_direct_gap_at": "zone-boundary point k = (0, 0.5, −0.5)", "band_gap_with_spin_orbit_eV": 3.35}, "structure": {"cell": {"a": 5.813, "b": 7.136, "c": 8.282, "alpha": 91.5, "beta": 102.03, "gamma": 103.62}, "sites": [["C", "2i", 0.0219, 0.3537, 0.2814], ["C", "2i", 0.0319, 0.743, 0.5814], ["C", "2i", 0.1607, 0.6712, 0.8583], ["C", "2i", 0.4248, 0.8746, 0.7208], ["H", "2i", 0.1035, 0.2702, 0.5339], ["H", "2i", 0.1431, 0.6048, 0.972], ["H", "2i", 0.2165, 0.0013, 0.1743], ["H", "2i", 0.3177, 0.9555, 0.3795], ["H", "2i", 0.5248, 0.7906, 0.9603], ["N", "2i", 0.2495, 0.8544, 0.5825], ["N", "2i", 0.3546, 0.0205, 0.2757], ["N", "2i", 0.379, 0.7845, 0.8575], ["Br", "2i", 0.3267, 0.5186, 0.2819], ["Cl", "2i", 0.1919, 0.2127, 0.8663]], "relaxed_in": "r²SCAN+rVV10", "starting_structure": "a measured one from the Crystallography Open Database"}, "ground_state": {"method": "r²SCAN+rVV10", "program": "dft", "energy_above_hull_meV_per_atom": 197, "band_gap_eV": 2.54, "magnetic_order": "none"}, "notes_on_the_results": {"notes": ["The gap with spin–orbit coupling is HSE06's, less the 0.01 eV that the coupling takes from the gap in r²SCAN on this structure."]}, "run_times": {"this_property": ["HSE06 single point with band energies (28 atoms, 36 k-points, bands at 6 k-points): 21 s on 16 vCPUs (AMD EPYC).", "r²SCAN single point, 2 runs (28 atoms): 6 s (36 k-points) and 12 s (140 k-points) on 16 vCPUs (AMD EPYC).", "r²SCAN single point with band energies, 2 runs (28 atoms, 36 k-points): 7 s (bands at 14 k-points) and 11 s (bands at 118 k-points) on 16 vCPUs (AMD EPYC).", "r²SCAN+SOC single point with band energies (28 atoms, 36 k-points, with a search for the band edges over many further k-points): 14 s on 16 vCPUs (AMD EPYC).", "Together these used 19 vCPU-minutes.", "Of these, the runs added for a study of the band edges with spin–orbit coupling (methods run: r²SCAN, r²SCAN+SOC) used 13 vCPU-minutes.", "A calculation may also rest on runs that weren't added for it."]}}